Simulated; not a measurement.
{"series": "Fluorite oxides with 2 Ce on cation sites, in a cell of 32 formula units, as a (111) film at +2% strain", "what_changes": "the host", "about": "These values are gathered from the members' own records, and the series may have further members that aren't given here. A pair of members is compared in the methods that have both. The methods disagree on it if two put it in opposite orders, each by more than any stated margin, and it's otherwise too close to tell if one is within that margin. Signs are counted likewise. A percentage is null where the mean size is within the margin. Agreement between methods doesn't show that they're right.", "quantities": [{"quantity": "the monoclinic (P2₁/c) phase's energy over that of the polar phase in the film's named orientation, in meV per formula unit"}, {"quantity": "the tetragonal (P4₂/nmc) phase's energy over that of the polar phase in the film's named orientation, in meV per formula unit"}, {"quantity": "the best-oriented polar phase's energy over that of the polar phase in the film's named orientation, in meV per formula unit"}, {"quantity": "the polar phase's gap, in eV", "methods_and_checks": ["DFT, from structures that the learned potential PET-MAD proposed. Each semilocal functional has its own relaxations, and any other method is a single point on those of r²SCAN+rVV10. A film is a bulk cell, strained from its own composition's stress-free polar phase. The gap counts a defect's level. The nearest checks against measurements follow. The HSE06 gap, against a film of Hf0.5Zr0.5O2: 6% too high on 1 value (mark 10%). This met our marks."], "members": [{"member": "Hf0.5Zr0.5O2"}, {"member": "HfO2"}, {"member": "ZrO2"}], "agreement": {"margin": 0.03, "all methods": {"on_each_member's_sign": {"agree": 3, "disagree": 0}, "on_each_pair's_order": {"agree": 0, "disagree": 0, "too_close_to_tell": 3}}}}, {"quantity": "the barrier to uniform reversal by the tetragonal structure, in meV per formula unit"}, {"quantity": "the barrier to uniform reversal across the cation planes, in meV per formula unit"}, {"quantity": "the barrier on the lowest free path found, in meV per formula unit"}, {"quantity": "the polarisation that reverses by the tetragonal structure, in μC/cm²", "methods_and_checks": ["DFT, from structures that the learned potential PET-MAD proposed. Each semilocal functional has its own relaxations, and any other method is a single point on those of r²SCAN+rVV10. A film is a bulk cell, strained from its own composition's stress-free polar phase. The nearest checks against measurements follow, for r²SCAN+rVV10. The polarisation by the tetragonal route, against spontaneous ones inferred from Y-doped HfO2 films: 12% off on 3 values (mark 20%). This met our marks. That polarisation, against √3 times the remanent one of (111) HfO2 films with Ce, Y or Zr: 2.1 times as large on 5 values (mark 20%); the changes are 46% off; 2 of 2 go the right way. This missed our marks. A remanent value counts only the part of a film that is polar and switches."], "members": [{"member": "Hf0.5Zr0.5O2"}, {"member": "HfO2"}, {"member": "ZrO2"}], "agreement": {"margin": 0.3, "all methods": {"on_each_member's_sign": {"agree": 3, "disagree": 0}, "on_each_pair's_order": {"agree": 3, "disagree": 0}}}}, {"quantity": "the polarisation that reverses across the cation planes, in μC/cm²", "methods_and_checks": ["DFT, from structures that the learned potential PET-MAD proposed. Each semilocal functional has its own relaxations, and any other method is a single point on those of r²SCAN+rVV10. A film is a bulk cell, strained from its own composition's stress-free polar phase. The nearest checks against measurements follow, for r²SCAN+rVV10. The polarisation by the tetragonal route, against spontaneous ones inferred from Y-doped HfO2 films: 12% off on 3 values (mark 20%). This met our marks. That polarisation, against √3 times the remanent one of (111) HfO2 films with Ce, Y or Zr: 2.1 times as large on 5 values (mark 20%); the changes are 46% off; 2 of 2 go the right way. This missed our marks. A remanent value counts only the part of a film that is polar and switches."], "members": [{"member": "Hf0.5Zr0.5O2"}, {"member": "HfO2"}, {"member": "ZrO2"}], "agreement": {"margin": 0.3, "all methods": {"on_each_member's_sign": {"agree": 3, "disagree": 0}, "on_each_pair's_order": {"agree": 0, "disagree": 0, "too_close_to_tell": 3}}}}]}